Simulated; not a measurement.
{"formula": "ScZr2Ni", "space_group": "Cmcm", "property": "electric field gradients and quadrupole couplings", "method": {"name": "r²SCAN", "program": "our DFT code", "known_error": "In our tests on 74 crystals, 83 quadrupole couplings of various elements lay typically 10% from the measured ones, and within 25% four times in five, though small ones can be far off."}, "notes": ["The gradients are for atoms at rest. Vzz is the tensor's principal value of largest size. A coupling is the size of eQVzz/h, for the isotope's tabulated quadrupole moment Q (Stone, IAEA, INDC(NDS)-0833, 2021).", "The gradient at Ni is less sure than the known error says. In our repeats of gradients over 0.3 × 10²¹ V/m² that passed our other checks, our DFT code's and VASP's sizes differed by over a quarter at 17 of 48 sites of Ni and 12 of 44 of Ir, against 4% of all others."], "caution": "Some of these results are doubtful; see the notes after them.", "values": {"sites": {"Sc": {"Vzz_1e21_V_per_m2": 1.58, "asymmetry": 0.21, "Vzz_axis": "along a", "isotope": "45Sc", "quadrupole_coupling_size_MHz": 8.43, "highest_NQR_line_MHz": 1.8}, "Zr": {"Vzz_1e21_V_per_m2": 4.87, "asymmetry": 0.75, "isotope": "91Zr", "quadrupole_coupling_size_MHz": 20.7, "highest_NQR_line_MHz": 5.72}, "Ni": {"Vzz_1e21_V_per_m2": 6.61, "asymmetry": 0.01, "isotope": "61Ni", "quadrupole_coupling_size_MHz": 25.9, "highest_NQR_line_MHz": 13.0}}}, "structure": {"cell": {"a": 3.239, "b": 10.584, "c": 9.285}, "sites": [["Sc", "4c", 0, 0.0788, 0.25], ["Zr", "8f", 0, 0.3657, 0.0525], ["Ni", "4c", 0, 0.7773, 0.25]], "relaxed_in": "r²SCAN", "starting_structure": "a calculated one from the Alexandria database"}, "ground_state": {"method": "r²SCAN", "program": "our DFT code", "energy_above_hull_meV_per_atom": 52, "magnetic_order": "none"}, "notes_on_the_results": {"notes": ["At Zr and Ni, a coarser mesh of k-points may change the gradient by up to a quarter, or by 0.04 × 10²¹ V/m² where it is small."]}, "run_times": {"this_property": ["Our DFT code, r²SCAN single point with electric field gradients, 2 runs (8 atoms): 14 s (1,176 k-points) and 22 s (2,592 k-points) on 16 vCPUs (AMD EPYC)."]}}